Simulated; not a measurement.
{"material": "amorphous Ti₀.₆Ga₀.₄O₁.₈ on 4H-SiC", "family": "amorphous insulators on GaN and silicon carbide", "design": {"channel": "4H-SiC", "host": "Ti", "guest": "Ga", "share": 0.4, "nitrogen": 0}, "what": "one cell of amorphous Ti₀.₆Ga₀.₄O₁.₈", "formula": "Ga16Ti24O72", "method": "Quenched from the melt with the learned potential PET-MAD, which also gave the vibrations, and relaxed with its cell in r²SCAN (our DFT code). The gap with vibrations is from one snapshot, so its difference from the gap at rest is noisy. A gap is at Γ. It passes over one filled level for every 20 anions, and up to as many empty ones that are spread over fewer than ten atoms. The optical permittivity is from r²SCAN in VASP.", "check_against_measurements": {"summary": "Barriers for holes were compared with 18 photoemission values from three groups, mostly of simple oxides on GaN. A change of insulator within one group's values was 0.63 eV off, against 1.03 eV for predicting no change, but among the metal oxides alone it was hardly better than predicting no change. Barriers for electrons failed the same check (1.6 eV off, no better than no change), and oxynitrides, the interface's own dipole and the other properties are unchecked.", "properties": {"barrier for holes": {"bar": "missed, with an error in a change of 0.63 eV, where 0.5 was allowed and predicting no change gives 1.03", "least_change_taken_as_resolved": "0.65 eV"}}, "failed": {"barrier for electrons": "an error in a change of 1.63 eV, against a bar of 0.50 and 1.60 for predicting no change"}}, "known_limit": "Against 12 measured cases on GaN and SiC, ten of this method's conduction edges were within about 0.8 eV, as often high as low. MgO's was about 3 eV too low, and that of an oxide of Al and Ti 1.5 eV too high. So a change in the barrier for electrons between insulators was no better than predicting none.", "caveats": ["By our own rule, a cell is partly crystallised if its cations' strongest Bragg peak is over half a perfect crystal's. Glassy ones have 0.15 to 0.4 of it, and some lie between.", "The hybrid's gaps of these glasses can miss those of real films by about 2 eV either way. Silica's is 9.9 eV against a measured 8.9 (Afanas'ev and Stesmans, 2000), and MgO's barriers on GaN are 2.3 eV for holes and 0.1 for electrons, against a measured 1.2 and 2.8 (Supardan and colleagues, 2019)."], "quench_ps": 14.1, "partly_crystallised": false, "density_g_cm3": 3.494, "optical_permittivity_zz": 3.653, "gap_ev": {"r2scan": 3.748, "hse06": 5.021, "dielectric_dependent_pbe0": 5.98, "dielectric_dependent_pbe0_with_vibrations": 5.788}, "cations": {"Ga": {"anions_around": 4.25, "median_bond_angstrom": 1.855}, "Ti": {"anions_around": 4.958, "median_bond_angstrom": 1.889}}, "largest_force_left_ev_angstrom": 0.029, "structure_from_learned_potential": {"lattice_angstrom": [[11.724, 0.0, 0.0], [0.0, 11.724, 0.0], [0.0, 0.0, 11.724]], "sites_fractional": [["O", 0.9535, 0.091, 0.231], ["O", 0.3136, 0.6175, 0.5248], ["O", 0.522, 0.0807, 0.6753], ["O", 0.4287, 0.5978, 0.7566], ["Ti", 0.9913, 0.6326, 0.3814], ["Ti", 0.7414, 0.5371, 0.5907], ["Ga", 0.0898, 0.2913, 0.1499], ["Ti", 0.3304, 0.5292, 0.6519], ["O", 0.0627, 0.2924, 0.5998], ["O", 0.5322, 0.1317, 0.9873], ["O", 0.464, 0.2372, 0.4736], ["Ti", 0.5232, 0.9034, 0.6134], ["O", 0.6331, 0.3406, 0.3566], ["O", 0.6434, 0.4739, 0.1312], ["O", 0.8687, 0.8889, 0.4891], ["Ti", 0.3617, 0.606, 0.3786], ["Ga", 0.2246, 0.3595, 0.8589], ["O", 0.0542, 0.7331, 0.2763], ["O", 0.3295, 0.9804, 0.3546], ["Ga", 0.7567, 0.2894, 0.4398], ["O", 0.7, 0.2274, 0.1253], ["Ga", 0.6132, 0.3398, 0.2028], ["O", 0.4646, 0.8492, 0.9915], ["Ti", 0.5173, 0.3963, 0.4732], ["O", 0.4901, 0.7945, 0.5147], ["O", 0.5135, 0.4151, 0.9275], ["Ti", 0.0043, 0.018, 0.0912], ["O", 0.2937, 0.7396, 0.8863], ["O", 0.7087, 0.1267, 0.4454], ["O", 0.1446, 0.6612, 0.0628], ["O", 0.2445, 0.3912, 0.4699], ["O", 0.9811, 0.8658, 0.085], ["O", 0.3116, 0.2007, 0.6853], ["Ga", 0.0187, 0.855, 0.527], ["O", 0.0354, 0.6963, 0.5204], ["O", 0.5695, 0.6376, 0.9116], ["O", 0.684, 0.4666, 0.7339], ["O", 0.6768, 0.9063, 0.6345], ["O", 0.8839, 0.9047, 0.8164], ["Ti", 0.1977, 0.1262, 0.9492], ["Ti", 0.3711, 0.072, 0.7208], ["Ti", 0.2473, 0.0088, 0.482], ["O", 0.2422, 0.402, 0.7093], ["Ti", 0.8529, 0.2108, 0.164], ["O", 0.1189, 0.9368, 0.4507], ["O", 0.3291, 0.9665, 0.6132], ["O", 0.4752, 0.912, 0.211], ["O", 0.3292, 0.0406, 0.8692], ["Ti", 0.1749, 0.6449, 0.8982], ["O", 0.1355, 0.9579, 0.1915], ["Ti", 0.2204, 0.287, 0.5771], ["Ga", 0.9584, 0.1658, 0.6587], ["Ti", 0.0285, 0.9285, 0.8036], ["O", 0.9427, 0.3171, 0.107], ["O", 0.9445, 0.1234, 0.4987], ["O", 0.4448, 0.4765, 0.3651], ["O", 0.811, 0.085, 0.6675], ["Ti", 0.7028, 0.1306, 0.9683], ["Ga", 0.7655, 0.7662, 0.4589], ["O", 0.2419, 0.5713, 0.2886], ["Ti", 0.5659, 0.1459, 0.5308], ["Ti", 0.0486, 0.6654, 0.6918], ["O", 0.19, 0.4077, 0.1696], ["Ga", 0.7543, 0.9669, 0.7572], ["O", 0.1855, 0.6093, 0.7262], ["O", 0.1192, 0.1548, 0.0822], ["O", 0.4759, 0.85, 0.7587], ["Ti", 0.1073, 0.7956, 0.1518], ["O", 0.5833, 0.7005, 0.1296], ["O", 0.0957, 0.9974, 0.941], ["O", 0.1306, 0.2327, 0.8648], ["Ti", 0.5161, 0.8694, 0.3727], ["Ga", 0.2445, 0.5462, 0.1186], ["O", 0.6613, 0.8359, 0.3676], ["O", 0.8602, 0.0962, 0.0383], ["Ga", 0.9548, 0.4025, 0.6192], ["O", 0.4415, 0.4306, 0.6079], ["O", 0.281, 0.8111, 0.1539], ["O", 0.3253, 0.0562, 0.0857], ["Ti", 0.4654, 0.2823, 0.9991], ["Ga", 0.5534, 0.513, 0.8097], ["Ti", 0.5497, 0.5675, 0.0611], ["Ga", 0.4362, 0.0039, 0.9854], ["Ga", 0.992, 0.1784, 0.3624], ["Ga", 0.8105, 0.0325, 0.5165], ["O", 0.6532, 0.2786, 0.5889], ["O", 0.6225, 0.5146, 0.507], ["O", 0.0415, 0.7087, 0.8478], ["O", 0.8423, 0.653, 0.3818], ["Ga", 0.1661, 0.4206, 0.3358], ["O", 0.7034, 0.2397, 0.8654], ["O", 0.4689, 0.3122, 0.1449], ["Ti", 0.4476, 0.7709, 0.1498], ["O", 0.0626, 0.8334, 0.6765], ["O", 0.8835, 0.297, 0.7166], ["O", 0.2128, 0.4932, 0.9408], ["O", 0.1061, 0.2661, 0.3072], ["Ga", 0.7263, 0.3049, 0.7268], ["O", 0.3199, 0.2661, 0.9525], ["O", 0.8308, 0.4118, 0.5196], ["O", 0.2084, 0.1551, 0.491], ["O", 0.9461, 0.5458, 0.673], ["Ti", 0.2928, 0.9611, 0.2032], ["O", 0.4353, 0.7281, 0.3118], ["O", 0.0312, 0.4872, 0.3789], ["Ti", 0.4475, 0.747, 0.8629], ["O", 0.0452, 0.0549, 0.7215], ["O", 0.5264, 0.999, 0.4719], ["O", 0.684, 0.0039, 0.8895], ["O", 0.3939, 0.5988, 0.0964], ["O", 0.7509, 0.6872, 0.5933], ["O", 0.858, 0.262, 0.3213]]}, "structure_after_r2scan": {"lattice_angstrom": [[12.091, 0.054, -0.269], [0.054, 11.526, 0.06], [-0.269, 0.06, 11.657]], "sites_fractional": [["O", 0.9655, 0.0932, 0.2392], ["O", 0.3111, 0.6185, 0.5209], ["O", 0.5122, 0.0663, 0.6714], ["O", 0.4269, 0.5994, 0.7552], ["Ti", 0.9968, 0.6353, 0.364], ["Ti", 0.7301, 0.5352, 0.593], ["Ga", 0.0841, 0.2953, 0.1391], ["Ti", 0.331, 0.5269, 0.6483], ["O", 0.0505, 0.2981, 0.618], ["O", 0.5348, 0.1287, 0.9925], ["O", 0.4738, 0.2308, 0.4619], ["Ti", 0.5417, 0.8948, 0.6234], ["O", 0.6401, 0.3486, 0.363], ["O", 0.6434, 0.4773, 0.1367], ["O", 0.8623, 0.8909, 0.4727], ["Ti", 0.3624, 0.5988, 0.3787], ["Ga", 0.2331, 0.359, 0.8594], ["O", 0.0739, 0.7333, 0.2709], ["O", 0.3123, 0.0141, 0.3562], ["Ga", 0.7683, 0.2919, 0.4317], ["O", 0.7059, 0.2245, 0.1396], ["Ga", 0.6181, 0.3391, 0.2081], ["O", 0.4603, 0.8536, 0.9962], ["Ti", 0.5166, 0.3905, 0.4772], ["O", 0.5052, 0.7828, 0.5227], ["O", 0.5161, 0.4204, 0.9323], ["Ti", 0.0089, 0.0232, 0.0994], ["O", 0.297, 0.7473, 0.8813], ["O", 0.7103, 0.1385, 0.454], ["O", 0.1535, 0.6661, 0.053], ["O", 0.2317, 0.3879, 0.4719], ["O", 0.9867, 0.8689, 0.0851], ["O", 0.3077, 0.1856, 0.6498], ["Ga", 0.01, 0.8559, 0.5122], ["O", 0.0302, 0.6932, 0.5112], ["O", 0.565, 0.6454, 0.915], ["O", 0.68, 0.473, 0.7423], ["O", 0.6816, 0.8784, 0.6686], ["O", 0.8932, 0.9028, 0.839], ["Ti", 0.199, 0.1166, 0.947], ["Ti", 0.3642, 0.0557, 0.7065], ["Ti", 0.225, 0.0186, 0.477], ["O", 0.2489, 0.3963, 0.7075], ["Ti", 0.8595, 0.2134, 0.1722], ["O", 0.1102, 0.9326, 0.4361], ["O", 0.3032, 0.9562, 0.6036], ["O", 0.4613, 0.9148, 0.2267], ["O", 0.3288, 0.0436, 0.8603], ["Ti", 0.1835, 0.6514, 0.8898], ["O", 0.1421, 0.9626, 0.1889], ["Ti", 0.2003, 0.2883, 0.5808], ["Ga", 0.9519, 0.1625, 0.6682], ["Ti", 0.0308, 0.9182, 0.8095], ["O", 0.9371, 0.3209, 0.1055], ["O", 0.9388, 0.1275, 0.5062], ["O", 0.44, 0.4647, 0.3641], ["O", 0.8112, 0.0718, 0.6693], ["Ti", 0.7047, 0.1287, 0.9821], ["Ga", 0.7758, 0.7579, 0.4318], ["O", 0.247, 0.5656, 0.2822], ["Ti", 0.5712, 0.1452, 0.5373], ["Ti", 0.0494, 0.669, 0.6836], ["O", 0.1863, 0.4088, 0.1551], ["Ga", 0.766, 0.9606, 0.7728], ["O", 0.1851, 0.6111, 0.7193], ["O", 0.1116, 0.1574, 0.0706], ["O", 0.4636, 0.8591, 0.7575], ["Ti", 0.1158, 0.7997, 0.1449], ["O", 0.5754, 0.7049, 0.1358], ["O", 0.1101, 0.9852, 0.9428], ["O", 0.1429, 0.2308, 0.8565], ["Ti", 0.5231, 0.8578, 0.3821], ["Ga", 0.2489, 0.5448, 0.1097], ["O", 0.6589, 0.8234, 0.354], ["O", 0.8605, 0.0977, 0.0479], ["Ga", 0.9422, 0.4036, 0.6407], ["O", 0.4395, 0.4285, 0.6058], ["O", 0.283, 0.8152, 0.1551], ["O", 0.3214, 0.0601, 0.0792], ["Ti", 0.4712, 0.2828, 0.0004], ["Ga", 0.5522, 0.5177, 0.8133], ["Ti", 0.5473, 0.57, 0.0646], ["Ga", 0.432, 0.0103, 0.983], ["Ga", 0.0138, 0.1786, 0.3776], ["Ga", 0.814, 0.0356, 0.5136], ["O", 0.6337, 0.2741, 0.6141], ["O", 0.612, 0.5199, 0.5089], ["O", 0.0559, 0.7259, 0.84], ["O", 0.8534, 0.6634, 0.3422], ["Ga", 0.1664, 0.4212, 0.3249], ["O", 0.7017, 0.2454, 0.8834], ["O", 0.4774, 0.3113, 0.1476], ["Ti", 0.4416, 0.7712, 0.1544], ["O", 0.0409, 0.8379, 0.665], ["O", 0.8726, 0.2918, 0.7287], ["O", 0.2236, 0.4972, 0.9351], ["O", 0.1061, 0.2715, 0.2956], ["Ga", 0.7205, 0.3073, 0.7423], ["O", 0.3296, 0.2676, 0.9526], ["O", 0.8204, 0.4115, 0.5317], ["O", 0.1532, 0.1597, 0.4825], ["O", 0.9507, 0.5498, 0.688], ["Ti", 0.2968, 0.9691, 0.2059], ["O", 0.4358, 0.721, 0.316], ["O", 0.0332, 0.4884, 0.3582], ["Ti", 0.4452, 0.7532, 0.8645], ["O", 0.0419, 0.0528, 0.7325], ["O", 0.5471, 0.988, 0.4783], ["O", 0.6922, 0.0041, 0.8976], ["O", 0.3946, 0.6011, 0.096], ["O", 0.7685, 0.6791, 0.5676], ["O", 0.8735, 0.265, 0.3288]]}, "run_times": ["r²SCAN and HSE06 on the channel's crystal in our DFT code (8 atoms): 8 s on 16 vCPUs (Intel Xeon).", "melt, quench and vibrations of the glass with PET-MAD, 6 runs (112 atoms): 2,426 to 2,593 s each on 4 vCPUs (AMD EPYC).", "r²SCAN relaxation of the glass in our DFT code, 6 runs (112 atoms): 169 to 519 s each on 16 vCPUs (AMD EPYC).", "levels of the glass in our DFT code, once with HSE06 and twice with dielectric-dependent PBE0, 6 runs (112 atoms): 354 to 638 s each on 16 vCPUs (AMD EPYC).", "melt and quench of the insulator on the channel with PET-MAD, 10 runs (278 atoms): 991 to 1,732 s each on 16 vCPUs (AMD EPYC, Intel Xeon).", "r²SCAN relaxation of the stack in our DFT code, 10 runs (374 atoms): 245 to 573 s each on 16 vCPUs (Intel Xeon)."]}